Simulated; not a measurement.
{"formula": "LaPdBi", "space_group": "F-43m", "property": "Seebeck coefficient against doping and temperature", "of": {"carriers": "electrons"}, "method": {"name": "Boltzmann equation at a constant relaxation time, on r²SCAN's bands with spin–orbit coupling and without rVV10", "program": "The DFT code and BoltzTraP2 26.3.1", "known_error": "In our tests on 18 doped crystals with gaps under 1 eV in r²SCAN, it missed 76 measured coefficients by 24 μV/K in the median, and nine in ten by under 100."}, "notes": ["BoltzTraP2 interpolated the bands from 200 k-points that symmetry leaves distinct, and misses further points near the edges by about 1 meV.", "In an intermetallic compound of a transition metal, HSE06 can make the gap far too wide.", "Each mass is that of one parabolic band with as many electrons and the same conductivity or Seebeck coefficient. Those are of the electrons alone, and count the undoped crystal's own among them.", "While one sign of carrier conducts, the coefficient depends on how the relaxation time changes with energy, and not on its length. The second set of values has scattering in proportion to the density of states, which in doped crystals missed measurements by more, nearly always falling short, and sometimes had the wrong sign.", "The highest power factor is sought among the dopings of 10¹⁷ to 10²¹ per cm³ that give the coefficient the carriers' own sign, and leave the Fermi level within 0.5 eV of the gap.", "Doping only moves the Fermi level in the static crystal's bands, which is crude at 10²¹ per cm³. Phonon drag and polarons are left out, and whether the crystal can be so doped or so heated isn't calculated.", "The remaining notes are on the crystal's structure and ground state.", "The ground state's two gaps alone don't show whether spin–orbit coupling has inverted the bands.", "Without spin–orbit coupling, the gap in r²SCAN+rVV10 of a compound of Pb, Bi or Po can be far wider than the real one, as it is in PbTe and Bi₂Te₃.", "With spin–orbit coupling a gap in r²SCAN+rVV10 is usually too narrow, unless the bands are inverted, so it needn't be nearer the real one than the gap without."], "caution": "Some of these results are doubtful; see the notes after them.", "values": {"net_doping_per_cm3": [1e+18, 1e+19, 1e+20, 1e+21], "seebeck_coefficient_microvolt_per_K": {"300 K": [-104, -396, -220, -55], "600 K": [7, -83, -263, -102], "900 K": [-12, -38, -205, -137]}, "seebeck_coefficient_with_scattering_by_density_of_states_microvolt_per_K": {"300 K": [303, -155, -202, -40], "600 K": [167, 168, -88, -78], "900 K": [120, 120, 63, -98]}, "conductivity_over_relaxation_time_1e18_per_ohm_m_s": {"300 K": [0.13, 0.44, 4.3, 47], "600 K": [1.7, 1.6, 4.7, 46], "900 K": [4.6, 4.6, 6.3, 45]}, "undoped_seebeck_coefficient_microvolt_per_K": {"300 K": 89, "600 K": 17, "900 K": -9}, "undoped_seebeck_coefficient_with_scattering_by_density_of_states_microvolt_per_K": {"300 K": 297, "600 K": 166, "900 K": 120}, "undoped_conductivity_over_relaxation_time_1e18_per_ohm_m_s": {"300 K": 0.14, "600 K": 1.7, "900 K": 4.7}, "undoped_carriers_of_each_sign_per_cm3": {"300 K": 9.2e+17, "600 K": 1.2e+19, "900 K": 3.8e+19}, "fermi_level_above_the_conduction_band_bottom_eV": {"300 K": [-0.12, -0.07, 0.0, 0.15], "600 K": [-0.16, -0.14, -0.05, 0.14], "900 K": [-0.2, -0.18, -0.11, 0.13]}, "conductivity_mass_in_electron_masses": {"300 K": [0.67, 0.67, 0.65, 0.6], "600 K": [0.63, 0.63, 0.62, 0.61], "900 K": [0.62, 0.62, 0.62, 0.63]}, "seebeck_mass_in_electron_masses": {"300 K": [2.6, 2.6, 2.5, 1.9], "600 K": [2.2, 2.2, 2.1, 1.9], "900 K": [2.0, 2.0, 2.0, 1.8]}, "highest_power_factor_over_relaxation_time_1e10_W_per_m_K2_s": {"300 K": 23, "600 K": 53, "900 K": 85}, "doping_at_that_power_factor_per_cm3": {"300 K": 2e+20, "600 K": 5e+20, "900 K": 9e+20}, "seebeck_coefficient_at_that_power_factor_microvolt_per_K": {"300 K": -153, "600 K": -152, "900 K": -148}, "gap_of_these_bands_eV": 0.18}, "structure": {"cell": {"a": 6.888}, "sites": [["La", "4a", 0, 0, 0], ["Pd", "4c", 0.25, 0.25, 0.25], ["Bi", "4b", 0.5, 0.5, 0.5]], "relaxed_in": "r²SCAN+rVV10", "starting_structure": "a calculated one from the Materials Project"}, "ground_state": {"method": "r²SCAN+rVV10", "program": "dft", "energy_above_hull_meV_per_atom": 0, "magnetic_order": "none"}, "notes_on_the_results": {"notes": ["The undoped crystal's own electrons and holes change the coefficient by 10 μV/K or more up to 10¹⁹ per cm³ at 300 K, up to 10²⁰ at 600 K and up to 10²⁰ at 900 K, and the second set's often at heavier doping and lower temperature too. Those values, of which some even have their sign reversed, hang on the gap, and on giving electrons and holes the same relaxation time. HSE06 gives these bands a gap of 0.24 eV.", "The bands have a gap of 0.18 eV, against a gap of 0.38 eV without spin–orbit coupling. r²SCAN puts empty f bands too low and filled ones too high, so these results would be unreliable if the narrow f bands of La lay near a band edge, which this calculation doesn't tell.", "Within 0.3 eV of their bottom, the conduction bands have minima at a point near k = (0.77, 0.03, 0.01) (3 valleys, in one spin–orbit branch) and at X (3 valleys, in one spin–orbit branch, 0.01 eV higher). Here k is in the reciprocal axes of the conventional cell. Valleys with a barrier of under 15 meV between them count as one. Where the coupling parts the spins, a valley that is named for a point may lie beside it.", "The undoped values hang on the gap, and the coefficient above all on the assumption that electrons and holes have the same relaxation time. At 900 K the two sets disagree even in its sign, so the bands alone don't settle it."]}, "run_times": {"this_property": ["r²SCAN single point, 2 runs (3 atoms): 5 s (5×5×5 k-mesh) and 5 s (8×8×8 k-mesh) on 4 vCPUs (AMD EPYC).", "r²SCAN single point with band energies, 2 runs (3 atoms, 7×7×7 k-mesh): 4 s (bands at 8 k-points) and 7 s (bands at 69 k-points) on 4 vCPUs (AMD EPYC).", "r²SCAN+SOC single point with band energies, 4 runs (3 atoms, 6×6×6 k-mesh): from 11 s (bands at 29 k-points) to 18 s (bands at 89 k-points) on 4 vCPUs (AMD EPYC), summing to 59 s.", "BoltzTraP2, band interpolation and Boltzmann transport (3 atoms, 14 bands, 200 irreducible k-points): 17 s on 4 vCPUs (AMD EPYC).", "BoltzTraP2, band interpolation and search for valleys (3 atoms, 14 bands, 200 irreducible k-points): 18 s on 4 vCPUs (AMD EPYC).", "Together these used 7.7 vCPU-minutes."]}}